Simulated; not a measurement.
{"formula": "Ba4CuNb3O12", "space_group": "Im-3m", "property": "lattice thermal conductivity", "of": {"temperature_K": 300}, "method": {"name": "harmonic phonons by finite displacements in r²SCAN", "program": "Our DFT code for the forces and phonopy 4.13 for the interpolation, with our own scripts for the force constants and sums", "known_error": "In our tests of r²SCAN, 11 of 136 crystals with a measured structure had an imaginary mode, and in 7 crystals whose lowest mode was at 20i to 73i cm⁻¹, VASP's lay within 9 cm⁻¹ of it."}, "notes": ["The remaining notes are on the crystal's structure and ground state.", "r²SCAN binds monovalent Cu in oxides too weakly against divalent Cu and the metal, by about 0.1 eV for each Cu atom in our test against measurement. So it makes Cu₂O unstable against CuO and Cu, though the real one is stable.", "r²SCAN puts Cu's and Ag's filled d levels too high, so such a compound's gap is typically 0.8 to 1.5 eV too narrow, and can close."], "caution": "Some of these results are doubtful; see the notes after them.", "values": {"conductivity_W_per_m_K": null}, "structure": {"cell": {"a": 8.24}, "sites": [["Ba", "8c", 0.25, 0.25, 0.25], ["Cu", "2a", 0, 0, 0], ["Nb", "6b", 0, 0.5, 0.5], ["O", "12d", 0.25, 0, 0.5], ["O", "12e", 0.2681, 0, 0]], "relaxed_in": "r²SCAN", "starting_structure": "a calculated one from the Alexandria database"}, "ground_state": {"method": "r²SCAN", "program": "our DFT code", "energy_above_hull_meV_per_atom": 67, "magnetic_order": "none"}, "notes_on_the_results": {"notes": ["No conductivity was calculated, since the Boltzmann equation needs every phonon to be real.", "With so small a gap the electrons are smeared by 0.15 eV, as a metal's are, which can put some of them across it.", "There are imaginary modes at 3 of the 3 wavevectors that were calculated. The lowest calculated mode is 199i cm⁻¹ at Γ. It has 64% of its kinetic energy on O and 31% on Nb. O moves furthest. So the crystal would distort at 0 K, unless zero-point motion prevents it. Heat can make such a structure stable, which harmonic phonons can't show."]}, "run_times": {"this_property": ["Our DFT code, r²SCAN single point (20 atoms, 6×6×6 k-mesh): 24 s on 4 vCPUs (Intel Xeon).", "Our DFT code, r²SCAN single point, 19 runs: from 38 s (20 atoms, 6×6×6 k-mesh) to 2.8 min (40 atoms, 108 k-points) on 16 vCPUs, summing to 28 min.", "phonopy, phonon spectrum and thermal properties from given force constants (20 atoms): 2 s on 4 vCPUs (AMD EPYC).", "phonopy, phonon density of states from given force constants (20 atoms): 2 s on 4 vCPUs (AMD EPYC).", "Together these used 7.4 vCPU-hours."]}}